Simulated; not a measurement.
{"formula": "LaNi5As2", "space_group": "Immm", "property": "relaxed structure and formation energy", "method": {"name": "r²SCAN", "program": "dft", "known_error": "On magnetic metals in our tests, it missed measured formation enthalpies by 0.08 eV per atom and volumes by 2% on average. Its competing phases and elements may have used any of our builds. Put on one zero, their energies agreed within 0.13 meV per atom in nine of ten, but about one magnetic run in fifty ended in another state."}, "notes": ["A learned potential took the relaxation's first steps, and DFT finished it. No distortion of lower symmetry was looked for, except any that an order of spins or orbitals brings, so the crystal may be unstable against one.", "The hull is built from a list of measured and predicted phases of these elements, in the same method. Most of those were relaxed by a learned potential and then loosely by DFT, which in a few left the potential's cell as it was.", "In our tests the cohesive energies of 22 transition metals missed by 0.4 eV per atom on average, and a compound carries its elements' errors in proportion.", "The states at the Fermi level are averaged over about 0.1 eV.", "A label such as Ni1 counts that element's sites, in the structure's order.", "The formation energy is relative to double hcp La, ferromagnetic fcc Ni and black As (not its usual form).", "Our list of phases has no other structure of this formula, so none was compared."], "caution": "Some of these results are doubtful; see the notes after them.", "values": {"formation_energy_eV_per_atom": -0.489, "energy_above_hull_meV_per_atom": 95, "cohesive_energy_eV_per_atom": 4.61, "band_gap_eV": 0.0, "states_at_fermi_level_per_eV_per_atom": 0.77, "unenhanced_sommerfeld_coefficient_mJ_per_K2_per_mol_of_atoms": 1.8, "density_g_per_cm3": 8.27, "volume_Å3_per_atom": 14.61, "magnetic_order": "ferromagnetic", "kind_of_order_is_decided_in_this_method": false, "net_moment_μB_per_formula_unit": 1.58, "dimensions_of_bonding": 3, "is_polar": false, "nearest_neighbours_Å": {"Ni–As": 2.25, "La–As": 3.06}, "neighbours": {"La": "4 As at 3.06 Å, 14 Ni (8 at 3.12, 2 at 3.27 and 4 at 3.52 Å) and 2 La at 3.87 Å [4 more As at 3.97 Å]", "Ni1": "2 As at 2.25 Å (180° apart), 8 Ni at 2.63 Å and 2 La at 3.27 Å", "Ni2": "3 As (1 at 2.32 and 2 at 2.46 Å), 6 Ni at 2.40 to 2.91 Å and 3 La (2 at 3.12 and 1 at 3.52 Å)", "As": "7 Ni (1 at 2.25, 2 at 2.32 and 4 at 2.46 Å) and 2 La at 3.06 Å"}, "lowest_mixture_of_other_formulas": [{"formula": "LaNi5As3", "space_group": "Cmcm", "share_of_atoms": 0.562, "formation_energy_eV_per_atom": -0.63, "structure_is_by_analogy": true}, {"formula": "Ni", "share_of_atoms": 0.312}, {"formula": "LaAs", "space_group": "Fm-3m", "share_of_atoms": 0.125, "formation_energy_eV_per_atom": -1.838, "structure_is_from": "the Materials Project"}], "energy_above_that_mixture_meV_per_atom": 95}, "structure": {"cell": {"a": 3.87, "b": 6.542, "c": 9.237}, "sites": [["La", "2a", 0, 0, 0], ["Ni", "2d", 0.5, 0, 0.5], ["Ni", "8l", 0, 0.1835, 0.3581], ["As", "4j", 0.5, 0, 0.256]], "relaxed_in": "r²SCAN", "before_relaxation": {"source": "a calculated one from the Alexandria database", "space_group": "Immm", "cell": {"a": 3.887, "b": 6.592, "c": 9.315}, "sites": [["La", "2a", 0, 0, 0], ["Ni", "2d", 0.5, 0, 0.5], ["Ni", "8l", 0, 0.1847, 0.3583], ["As", "4j", 0.5, 0, 0.2561]]}}, "notes_on_the_results": {"notes": ["Through its 4 As, La shares edges with 2 La and 4 Ni, and corners with 20 Ni. Through its 2 As, Ni1 shares corners with 4 La and 12 Ni (Ni–As–Ni 68 to 117°). Through its 3 As, Ni2 shares edges with 1 La and 3 Ni, and corners with 4 La and 12 Ni (Ni–As–Ni 68 to 135°).", "The LaNi₅As₃ in the mixture lies 20 meV per atom below a measured form, which is in space group Pnma (COD 7222508).", "The magnetic order is undecided, since the lowest states are too close to rank with confidence. DFT often gives a metal weak moments that the real one lacks, so this one's may not be real."]}, "run_times": {"relaxation_and_ground_state": ["The learned potential PET-OMat, first guess at the structure, which DFT may not use (8 atoms): 12 s on 4 vCPUs (AMD EPYC).", "r²SCAN single point, 11 runs (8 atoms): from 9 s (288 k-points, light settings) to 38 s (288 k-points, spin-polarised, light settings) on 4 vCPUs (AMD EPYC), summing to 3.8 min.", "r²SCAN single point, 8 runs (spin-polarised): from 12 s (16 atoms, 144 k-points, light settings) to 14 s (8 atoms, 864 k-points) on 16 vCPUs (AMD EPYC), summing to 1.8 min.", "r²SCAN relaxation, 2 runs (8 atoms, 320 k-points): 9 s (5 steps) and 16 s (spin-polarised, 6 steps) on 16 vCPUs (AMD EPYC).", "r²SCAN single point with band energies (8 atoms, 864 k-points, bands at 300 k-points, spin-polarised): 24 s on 16 vCPUs (AMD EPYC).", "Together these used 57 vCPU-minutes."]}}